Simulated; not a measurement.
{"material": "β-Al₁.₅In₀.₂₅Ga₀.₂₅O₃/β-AlIn₀.₂₅Ga₀.₇₅O₃ on β-Al₁.₅In₀.₂₅Ga₀.₂₅O₃(001)", "family": "junctions of β-Ga₂O₃'s alloys", "design": {"substrate": "beta-Al1.5In0.25Ga0.25O3", "face": "001", "first": "beta-Al1.5In0.25Ga0.25O3", "second": "beta-AlIn0.25Ga0.75O3"}, "junction": "β-Al₁.₅In₀.₂₅Ga₀.₂₅O₃/β-AlIn₀.₂₅Ga₀.₇₅O₃ on β-Al₁.₅In₀.₂₅Ga₀.₂₅O₃(001)", "structure": "β-gallia", "substrate": "β-Al₁.₅In₀.₂₅Ga₀.₂₅O₃", "face": "(001)", "method": {"program": "dft", "version": "0.2.0 for most permittivities and relaxations of superlattices", "settings": "PAW at 520 eV. Each layer is relaxed in r²SCAN as a strained bulk crystal. Its band edges are those of a dielectric-dependent hybrid, which is PBE0 with its share of exact exchange set once to the inverse of the layer's electronic permittivity in r²SCAN. r²SCAN adds the shifts from a finer k-mesh and from spin–orbit coupling. The potentials at the atoms of an r²SCAN superlattice line up the two layers, whose middles are held while the interfaces relax, and the barriers are the mean of its two interfaces'."}, "check_against_measurements": {"summary": "The barrier for electrons was compared with 10 measured junctions of β-(Al,Ga)₂O₃ on β-Ga₂O₃ (Bhuiyan et al., 2020, 2021 and 2023; Wakabayashi et al., 2018), each a valence offset from photoemission plus measured gaps, with up to 52% Al, which was rounded to eighths. Its mean error was 0.07 eV in a value and 0.12 eV in a change between two junctions, but nine of the ten come from one laboratory and are uncertain by 0.15 to 0.2 eV, and four are on (100), which isn't offered here since its calculated value depends by up to 0.2 eV on where the alloy's cell is cut. The barrier for holes, on which the type of alignment rests, failed its check, and the face's effect, alloys with In or more Al, other substrates and the gaps are unchecked.", "properties": {"barrier for electrons": {"bar": "met", "least_change_taken_as_resolved": "0.2 eV"}}, "failed": {"barrier for holes": "an error in a change of 0.133 eV, against a bar of 0.06 and 0.125 for predicting no change"}}, "warnings": "An alloy is one small ordered cell, the interfaces are undoped, and the atoms don't vibrate. Whether a layer could be grown, or would relax its strain, separate or take another structure, is untested.", "definitions": "The barrier for electrons is the second layer's conduction edge less the first's, and that for holes is the first's valence edge less the second's. Of the four methods, the last is the result, and the only one that the check against measurements speaks of. The substrate only sets the lattice in the plane. Strain is positive under tension, against a lattice that in an alloy is interpolated linearly between calculated ones.", "barriers_from_the_first_layer_into_the_second_eV": {"r²SCAN": {"electrons": -0.327, "holes": -0.025}, "HSE06": {"electrons": -0.297, "holes": -0.036}, "dielectric-dependent hybrid": {"electrons": -0.359, "holes": -0.154}, "that hybrid with spin–orbit coupling": {"electrons": -0.359, "holes": -0.154}}, "calculated_alignment": "straddling (type I)", "layers": [{"material": "β-Al₁.₅In₀.₂₅Ga₀.₂₅O₃", "is_an_ordered_model_of_an_alloy": true, "strains_along_the_cell_vectors_in_the_plane_percent": [0.0, 0.0], "principal_strains_in_the_plane_percent": [0.0, 0.0], "strain_along_the_growth_percent": 0.29, "mean_bonds_A": {"In–O": 2.129, "Al–O": 1.949, "Al–O in tetrahedra": 1.779, "Ga–O in tetrahedra": 1.825}, "electronic_permittivity_r2scan": 3.21, "share_of_exact_exchange": 0.312, "orbitals_of_the_edges_r2scan": {"valence": {"O 2p": 0.978, "Al 3p": 0.013}, "conduction": {"O 2s": 0.276, "O 2p": 0.119, "In 5s": 0.22, "Al 3s": 0.196, "Al 3p": 0.02, "Ga 4s": 0.158, "Ga 4p": 0.006}}, "gap_eV": {"r²SCAN": 3.873, "HSE06": 4.961, "dielectric-dependent hybrid": 6.34, "that hybrid with spin–orbit coupling": 6.341}, "structure_before_relaxing_A": {"symbols": ["O", "O", "O", "O", "O", "O", "O", "O", "O", "O", "O", "O", "In", "Al", "Al", "Al", "Al", "Al", "Al", "Ga"], "cell": [[12.101, 0.0, 0.0], [0.0, 2.989, 0.0], [-1.335365, 0.0, 5.560914]], "positions": [[1.849775, 0.0, 0.611701], [7.900275, 1.4945, 0.611701], [5.658907, 0.0, 1.429155], [11.709407, 1.4945, 1.429155], [9.423972, 0.0, 2.430119], [3.373472, 1.4945, 2.430119], [1.341662, 0.0, 3.130794], [7.392162, 1.4945, 3.130794], [5.106728, 0.0, 4.131759], [-0.943772, 1.4945, 4.131759], [8.91586, 0.0, 4.949213], [2.86536, 1.4945, 4.949213], [7.567355, 0.0, 1.746127], [1.516855, 1.4945, 1.746127], [3.198279, 0.0, 3.814787], [9.248779, 1.4945, 3.814787], [10.73816, 0.0, 1.139987], [4.68766, 1.4945, 1.139987], [0.027475, 0.0, 4.420926], [6.077975, 1.4945, 4.420926]]}, "structure_after_relaxing_A": {"symbols": ["O", "O", "O", "O", "O", "O", "O", "O", "O", "O", "O", "O", "In", "Al", "Al", "Al", "Al", "Al", "Al", "Ga"], "cell": [[12.101, 0.0, 0.0], [0.0, 2.989, 0.0], [-1.314261, 0.0, 5.577168]], "positions": [[1.792854, -0.0, 0.624003], [7.976914, 1.4945, 0.45663], [5.424506, -0.0, 1.309339], [11.752637, 1.4945, 1.470615], [9.622158, -0.0, 2.54175], [3.289901, 1.4945, 2.373172], [1.326053, 0.0, 3.155406], [7.511254, 1.4945, 3.326139], [4.991334, 0.0, 4.024933], [-0.821922, 1.4945, 4.210424], [9.1577, 0.0, 5.055268], [2.860533, 1.4945, 4.886291], [7.533451, -0.0, 1.794691], [1.474768, 1.4945, 1.765177], [3.13531, 0.0, 3.745907], [9.426381, 1.4945, 3.930746], [10.841709, -0.0, 1.210328], [4.51138, 1.4945, 1.043922], [0.07608, -0.0, 4.471648], [5.984391, 1.4945, 4.375289]]}}, {"material": "β-AlIn₀.₂₅Ga₀.₇₅O₃", "is_an_ordered_model_of_an_alloy": true, "strains_along_the_cell_vectors_in_the_plane_percent": [-0.92, -1.06], "principal_strains_in_the_plane_percent": [-1.06, -0.92], "strain_along_the_growth_percent": 0.86, "mean_bonds_A": {"In–O": 2.124, "Al–O": 1.942, "Ga–O in tetrahedra": 1.835, "Al–O in tetrahedra": 1.791}, "electronic_permittivity_r2scan": 3.4, "share_of_exact_exchange": 0.295, "orbitals_of_the_edges_r2scan": {"valence": {"O 2p": 0.98, "Al 3p": 0.006}, "conduction": {"O 2s": 0.286, "O 2p": 0.095, "In 5s": 0.169, "Al 3s": 0.131, "Al 3p": 0.008, "Ga 4s": 0.293, "Ga 4p": 0.014}}, "gap_eV": {"r²SCAN": 3.521, "HSE06": 4.629, "dielectric-dependent hybrid": 5.827, "that hybrid with spin–orbit coupling": 5.827}, "structure_before_relaxing_A": {"symbols": ["O", "O", "O", "O", "O", "O", "O", "O", "O", "O", "O", "O", "In", "Al", "Al", "Al", "Ga", "Ga", "Al", "Ga"], "cell": [[12.101, 0.0, 0.0], [0.0, 2.989, 0.0], [-1.348713, 0.0, 5.642515]], "positions": [[1.848307, 0.0, 0.620677], [7.898807, 1.4945, 0.620677], [5.655477, 0.0, 1.450126], [11.705977, 1.4945, 1.450126], [9.41814, 0.0, 2.465779], [3.36764, 1.4945, 2.465779], [1.334148, 0.0, 3.176736], [7.384648, 1.4945, 3.176736], [5.096811, 0.0, 4.192389], [-0.953689, 1.4945, 4.192389], [8.903981, 0.0, 5.021839], [2.853481, 1.4945, 5.021839], [7.563164, 0.0, 1.77175], [1.512664, 1.4945, 1.77175], [3.189123, 0.0, 3.870765], [9.239623, 1.4945, 3.870765], [10.735424, 0.0, 1.156716], [4.684924, 1.4945, 1.156716], [0.016864, 0.0, 4.4858], [6.067364, 1.4945, 4.4858]]}, "structure_after_relaxing_A": {"symbols": ["O", "O", "O", "O", "O", "O", "O", "O", "O", "O", "O", "O", "In", "Al", "Al", "Al", "Ga", "Ga", "Al", "Ga"], "cell": [[12.101, 0.0, 0.0], [0.0, 2.989, 0.0], [-1.356935, 0.0, 5.657204]], "positions": [[1.825571, 0.0, 0.639038], [8.006506, 1.4945, 0.465056], [5.470137, -0.0, 1.353475], [11.788228, 1.4945, 1.497502], [9.574018, 0.0, 2.617103], [3.248724, 1.4945, 2.460215], [1.292741, -0.0, 3.194513], [7.471707, 1.4945, 3.357477], [4.958219, -0.0, 4.115619], [-0.849683, 1.4945, 4.288486], [9.084461, 0.0, 5.06019], [2.780768, 1.4945, 4.907086], [7.528704, 0.0, 1.815466], [1.471923, 1.4945, 1.800977], [3.104293, -0.0, 3.794305], [9.395333, 1.4945, 3.967863], [10.788428, 0.0, 1.198379], [4.461913, 1.4945, 1.044792], [0.064802, 0.0, 4.546087], [5.973854, 1.4945, 4.448415]]}}], "superlattice": {"thicknesses_A": {"β-Al₁.₅In₀.₂₅Ga₀.₂₅O₃": 13.9, "β-AlIn₀.₂₅Ga₀.₇₅O₃": 14.1}, "atoms_held": [1, 4, 7, 10, 13, 16, 19, 21, 23, 25, 26, 28, 31, 34, 37, 39, 41, 44, 46, 48, 51, 53, 54, 56, 58, 60, 63, 66, 69, 72, 75, 78, 80, 82, 85, 88, 91, 93, 95, 98], "structure_before_relaxing_A": {"symbols": ["O", "O", "O", "O", "O", "O", "O", "O", "O", "O", "O", "O", "O", "O", "O", "O", "O", "O", "O", "O", "O", "O", "O", "O", "O", "O", "O", "O", "O", "O", "In", "In", "In", "Al", "Al", "Al", "Al", "Al", "Al", "Al", "Al", "Al", "Al", "Al", "Al", "Al", "Al", "Al", "Ga", "Ga", "O", "O", "O", "O", "O", "O", "O", "O", "O", "O", "O", "O", "O", "O", "O", "O", "O", "O", "O", "O", "O", "O", "O", "O", "O", "O", "O", "O", "O", "O", "In", "In", "Al", "Al", "Al", "Al", "Al", "Al", "Al", "Al", "Ga", "Ga", "Ga", "Ga", "Al", "Al", "Al", "Ga", "Ga", "Ga"], "cell": [[12.101, 0.0, 0.0], [0.0, 2.989, 0.0], [5.42301, 0.0, 28.08593]], "positions": [[1.792854, 0.0, 0.624003], [12.579593, 0.0, 6.201171], [11.265332, 0.0, 11.778339], [7.976914, 1.4945, 0.45663], [6.662653, 1.4945, 6.033798], [5.348392, 1.4945, 11.610966], [5.424506, 0.0, 1.309339], [4.110245, 0.0, 6.886507], [2.795984, 0.0, 12.463675], [11.752637, 1.4945, 1.470615], [10.438376, 1.4945, 7.047783], [9.124115, 1.4945, 12.624951], [9.622158, 0.0, 2.54175], [8.307897, 0.0, 8.118918], [6.993636, 0.0, 13.696086], [3.289901, 1.4945, 2.373172], [1.97564, 1.4945, 7.95034], [12.762379, 1.4945, 13.527508], [1.326053, 0.0, 3.155406], [12.112792, 0.0, 8.732574], [7.511254, 1.4945, 3.326139], [6.196993, 1.4945, 8.903307], [4.991334, 0.0, 4.024933], [3.677073, 0.0, 9.602101], [11.279078, 1.4945, 4.210424], [9.964817, 1.4945, 9.787592], [9.1577, 0.0, 5.055268], [7.843439, 0.0, 10.632436], [2.860533, 1.4945, 4.886291], [13.647272, 1.4945, 10.463459], [7.533451, 0.0, 1.794691], [6.21919, 0.0, 7.371859], [4.904929, 0.0, 12.949027], [1.474768, 1.4945, 1.765177], [12.261507, 1.4945, 7.342345], [10.947246, 1.4945, 12.919513], [3.13531, 0.0, 3.745907], [1.821049, 0.0, 9.323075], [9.426381, 1.4945, 3.930746], [8.11212, 1.4945, 9.507914], [10.841709, 0.0, 1.210328], [9.527448, 0.0, 6.787496], [8.213187, 0.0, 12.364664], [4.51138, 1.4945, 1.043922], [3.197119, 1.4945, 6.62109], [13.983858, 1.4945, 12.198258], [12.17708, 0.0, 4.471648], [10.862819, 0.0, 10.048816], [5.984391, 1.4945, 4.375289], [4.67013, 1.4945, 9.952457], [9.962451, 0.0, 17.41056], [8.605516, 0.0, 23.067764], [4.042386, 1.4945, 17.236578], [14.786451, 1.4945, 22.893782], [13.607017, 0.0, 18.124997], [12.250082, 0.0, 23.782201], [7.824108, 1.4945, 18.269024], [6.467173, 1.4945, 23.926228], [5.609898, 0.0, 19.388625], [16.353963, 0.0, 25.045829], [11.385604, 1.4945, 19.231737], [10.028669, 1.4945, 24.888941], [10.786556, 0.0, 14.308831], [9.429621, 0.0, 19.966035], [8.072686, 0.0, 25.623239], [4.864522, 1.4945, 14.471795], [15.608587, 1.4945, 20.128999], [14.251652, 1.4945, 25.786203], [14.452034, 0.0, 15.229937], [13.095099, 0.0, 20.887141], [11.738164, 0.0, 26.544345], [8.644132, 1.4945, 15.402804], [7.287197, 1.4945, 21.060008], [5.930262, 1.4945, 26.717212], [6.477276, 0.0, 16.174508], [5.120341, 0.0, 21.831712], [15.864406, 0.0, 27.488916], [12.274583, 1.4945, 16.021404], [10.917648, 1.4945, 21.678608], [9.560713, 1.4945, 27.335812], [15.665584, 0.0, 18.586988], [14.308649, 0.0, 24.244192], [9.608803, 1.4945, 18.572499], [8.251868, 1.4945, 24.229703], [12.598108, 0.0, 14.908623], [11.241173, 0.0, 20.565827], [9.884238, 0.0, 26.223031], [6.788148, 1.4945, 15.082181], [5.431213, 1.4945, 20.739385], [16.175278, 1.4945, 26.396589], [6.824308, 0.0, 17.969901], [5.467373, 0.0, 23.627105], [12.598793, 1.4945, 17.816314], [11.241858, 1.4945, 23.473518], [9.558617, 0.0, 15.660405], [8.201682, 0.0, 21.317609], [6.844747, 0.0, 26.974813], [3.366669, 1.4945, 15.562733], [14.110734, 1.4945, 21.219937], [12.753799, 1.4945, 26.877141]]}, "structure_after_relaxing_A": {"symbols": ["O", "O", "O", "O", "O", "O", "O", "O", "O", "O", "O", "O", "O", "O", "O", "O", "O", "O", "O", "O", "O", "O", "O", "O", "O", "O", "O", "O", "O", "O", "In", "In", "In", "Al", "Al", "Al", "Al", "Al", "Al", "Al", "Al", "Al", "Al", "Al", "Al", "Al", "Al", "Al", "Ga", "Ga", "O", "O", "O", "O", "O", "O", "O", "O", "O", "O", "O", "O", "O", "O", "O", "O", "O", "O", "O", "O", "O", "O", "O", "O", "O", "O", "O", "O", "O", "O", "In", "In", "Al", "Al", "Al", "Al", "Al", "Al", "Al", "Al", "Ga", "Ga", "Ga", "Ga", "Al", "Al", "Al", "Ga", "Ga", "Ga"], "cell": [[12.101, 0.0, 0.0], [0.0, 2.989, 0.0], [5.42301, 0.0, 28.08593]], "positions": [[1.787872, -0.0, 0.603011], [12.579593, 0.0, 6.201171], [11.256317, -0.0, 11.784561], [7.971708, 1.4945, 0.432595], [6.662653, 1.4945, 6.033798], [5.335917, 1.4945, 11.618498], [5.424248, -0.0, 1.306442], [4.110245, 0.0, 6.886507], [2.777403, -0.0, 12.475687], [11.751481, 1.4945, 1.462161], [10.438376, 1.4945, 7.047783], [9.111089, 1.4945, 12.631525], [9.621464, -0.0, 2.535616], [8.307897, 0.0, 8.118918], [6.989157, -0.0, 13.693502], [3.287912, 1.4945, 2.366457], [1.97564, 1.4945, 7.95034], [12.756577, 1.4945, 13.532467], [1.324257, -0.0, 3.149195], [12.112792, 0.0, 8.732574], [7.508293, 1.4945, 3.316141], [6.196993, 1.4945, 8.903307], [4.989442, -0.0, 4.027508], [3.677073, 0.0, 9.602101], [11.277599, 1.4945, 4.210871], [9.964817, 1.4945, 9.787592], [9.1577, 0.0, 5.055268], [7.840418, -0.0, 10.63194], [2.860533, 1.4945, 4.886291], [13.644231, 1.4945, 10.464524], [7.535422, 0.0, 1.775747], [6.21919, 0.0, 7.371859], [4.882252, -0.0, 12.955662], [1.474746, 1.4945, 1.748056], [12.261507, 1.4945, 7.342345], [10.930461, 1.4945, 12.92911], [3.132557, -0.0, 3.740505], [1.821049, 0.0, 9.323075], [9.423154, 1.4945, 3.925142], [8.11212, 1.4945, 9.507914], [10.84229, 0.0, 1.202671], [9.527448, 0.0, 6.787496], [8.207181, -0.0, 12.361447], [4.513821, 1.4945, 1.039482], [3.197119, 1.4945, 6.62109], [13.973232, 1.4945, 12.197949], [12.17708, 0.0, 4.471648], [10.863271, 0.0, 10.049469], [5.984391, 1.4945, 4.375289], [4.671463, 1.4945, 9.952199], [9.969121, 0.0, 17.413111], [8.605516, 0.0, 23.067764], [4.054107, 1.4945, 17.240844], [14.786451, 1.4945, 22.893782], [13.607017, 0.0, 18.124997], [12.259143, 0.0, 23.7702], [7.824108, 1.4945, 18.269024], [6.473608, 1.4945, 23.920414], [5.609898, 0.0, 19.388625], [16.352171, -0.0, 25.054142], [11.385604, 1.4945, 19.231737], [10.027198, 1.4945, 24.893588], [10.783512, -0.0, 14.31224], [9.429621, 0.0, 19.966035], [8.079396, 0.0, 25.6345], [4.862885, 1.4945, 14.482017], [15.608587, 1.4945, 20.128999], [14.261879, 1.4945, 25.796976], [14.459582, 0.0, 15.228669], [13.095099, 0.0, 20.887141], [11.735298, -0.0, 26.508791], [8.653477, 1.4945, 15.405904], [7.287197, 1.4945, 21.060008], [5.92028, 1.4945, 26.688197], [6.491144, 0.0, 16.159931], [5.120341, 0.0, 21.831712], [15.897153, 0.0, 27.555274], [12.28755, 1.4945, 16.006196], [10.917648, 1.4945, 21.678608], [9.599532, 1.4945, 27.391548], [15.665584, 0.0, 18.586988], [14.319464, 0.0, 24.248007], [9.608803, 1.4945, 18.572499], [8.260581, 1.4945, 24.230344], [12.606228, 0.0, 14.885596], [11.241173, 0.0, 20.565827], [9.87894, -0.0, 26.253979], [6.802368, 1.4945, 15.061626], [5.431213, 1.4945, 20.739385], [16.164726, 1.4945, 26.43254], [6.822218, -0.0, 17.963431], [5.467373, 0.0, 23.627105], [12.596381, 1.4945, 17.810084], [11.241858, 1.4945, 23.473518], [9.562219, 0.0, 15.670753], [8.201682, 0.0, 21.317609], [6.822399, -0.0, 26.946421], [3.3657, 1.4945, 15.578201], [14.110734, 1.4945, 21.219937], [12.73631, 1.4945, 26.844705]]}}, "run_times": ["r²SCAN relaxation of a strained layer in the DFT code, 2 runs (20 atoms): 25 to 28 s each on 16 vCPUs (AMD EPYC).", "r²SCAN bands and permittivity of a strained layer in the DFT code, 2 runs (20 atoms): 59 to 146 s each on 16 vCPUs (AMD EPYC, Intel Xeon).", "r²SCAN, HSE06, dielectric-dependent hybrid and spin–orbit levels of a strained layer in the DFT code, 2 runs (20 atoms): 68 to 78 s each on 16 vCPUs (AMD EPYC).", "r²SCAN relaxation of the superlattice (100 atoms): 96 s on 16 vCPUs (Intel Xeon)."]}